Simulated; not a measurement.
{"formula": "Cs2AgSbCl6", "space_group": "Fm-3m", "property": "the gap in a hybrid that is tuned to an exact condition in this crystal", "method": {"name": "an optimally tuned hybrid, starting from the crystal as relaxed in r²SCAN+rVV10", "program": "Our DFT code; Quantum ESPRESSO 7.5 and the patched development version 8.0dev_s227 for the tuning; Wannier90 4.0.3", "run_in": "an optimally tuned hybrid with spin–orbit coupling", "in_general": "It is a PBE-based variant of Wing et al.'s hybrid (arXiv:2012.03278). Exact exchange has a share 1/ε∞ at long range. At short range it is tuned until removing an electron from a valence Wannier function costs its level's depth. Elements beyond Ni bring spin–orbit coupling. On 16 simple solids' measured cells, ours missed measured gaps by 0.13 eV on average, 0.4 at worst, allowing for omitted zero-point motion. Quantum ESPRESSO gives the energies, Wannier90 the function, pydefect the images' term and our DFT code the bands. Our own scripts find the share and the function's level and spread, and take spin–orbit coupling and off-mesh edges from a simpler hybrid.", "caveats": ["With r²SCAN's permittivity in place of a hybrid's, this version's gaps lay 0.1 eV under the published method's on average in 16 solids, and 0.3 eV under at most."]}, "notes": ["The crystal as relaxed in r²SCAN+rVV10 was calculated, with no atom moved, in a hybrid based on PBE whose share of exact exchange changes smoothly with the distance between electrons, from one value to another, and is half-way at 1.3 Å. That distance, set by a range parameter of 0.2 per bohr, is held fixed. Quantum ESPRESSO and Wannier90 tuned the share, and our DFT code gave the bands."], "values": {"band_gap_by_the_optimally_tuned_hybrid_in_eV": 3.04, "excess_of_the_least_direct_gap_over_the_band_gap_by_the_optimally_tuned_hybrid_in_eV": 1.07, "tuned_share_of_exact_exchange_at_short_range_in_%": 39.1, "spread_of_the_Wannier_function_that_it's_tuned_on_in_Å²": 1.69}, "structure": {"cell": {"a": 10.616}, "sites": [["Cs", "8c", 0.25, 0.25, 0.25], ["Ag", "4a", 0, 0, 0], ["Sb", "4b", 0.5, 0.5, 0.5], ["Cl", "24e", 0.2512, 0, 0]], "relaxed_in": "r²SCAN+rVV10", "starting_structure": "a measured one from the Crystallography Open Database"}, "notes_on_the_results": {"notes": ["At long range the share is 23.8%, the inverse of the electronic permittivity, which by perturbation theory in r²SCAN is 4.21.", "The share at short range was tuned on a Wannier function of the topmost isolated valence bands (23 per formula unit). Of the functions nearest to Cl, which make up 82% of the levels near the valence top, it had the highest mean level in a first trial. Its centre is at Cl, and its spread is 1.69 Å².", "In exact theory, taking an electron out of the highest filled level costs just that level's depth. A solid's bands are too spread out to show whether a hybrid obeys this, so it is asked of the function. In a cell of 40 atoms, with 0.46 eV added for the hole's periodic images, taking the electron out cost 0.26 eV more than the depth at a share of 30%, and 0.02 eV less than the depth at a share of 40%. A straight line through those gives the tuned share, 39.1%. An error of a tenth in the images' term would move that by 1.6 points.", "Band gap in the tuned hybrid, with spin–orbit coupling: 3.04 eV, indirect, from X to L. The least direct gap is 4.11 eV, at X. Without the coupling the band gap is 3.10 eV."]}, "run_times": {"this_calculation": ["Our DFT code, r²SCAN DFPT permittivity and Born charges with their ground state (10 atoms, 4×4×4 k-mesh, further k-points of its own for the field's response): 11 s on 16 vCPUs (AMD EPYC).", "pydefect, image-charge correction: 2 s on 4 vCPUs (Intel Xeon).", "Our DFT code, PBE-based global hybrid single point with band energies (10 atoms, 3×3×3 k-mesh, bands at 4 k-points): 31 s on 16 vCPUs (Intel Xeon).", "Our DFT code, range-separated hybrid single point (10 atoms, 3×3×3 k-mesh): 12 s on 16 vCPUs (Intel Xeon).", "Our DFT code, r²SCAN+SOC single point with band energies (10 atoms, 3×3×3 k-mesh, with a search for the band edges over many further k-points): 9 s on 16 vCPUs (AMD EPYC).", "Our DFT code, PBE-based global hybrid+SOC single point with band energies (10 atoms, 3×3×3 k-mesh, bands at 3 k-points): 2.9 min on 16 vCPUs (Intel Xeon)."]}}